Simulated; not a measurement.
{"formula": "CePd2Ge", "space_group": "Pnma", "property": "orbital make-up of the electronic states", "method": {"name": "r²SCAN, with Löwdin's projections of the states", "program": "our DFT code", "known_error": "In our tests on 61 crystals, our DFT code and VASP agreed within 0.05 eV on a centre and 1 point on a share nine times in ten, but another choice of orbitals often changes a share by 10 to 60% of itself, and typically moves a centre by 0.1 eV, or by 0.3 for an early metal's d and 0.7 for a metal's p."}, "notes": ["Our DFT code projects the states on free atoms' orbitals, made orthogonal by Löwdin's method, and our own script averages over energy, so counts and shares are approximate.", "A shell's centre is the mean energy of the middle 80% of its filled states, over all its element's atoms, and its marks are the means around their 10% and 90% points. Its count includes its share of the bonds, so a formally empty shell has one too.", "Energies are from the Fermi level, and states are counted down to −12 eV, or −17 for Ce 5d, Ge 4s and Ge 4p. A shell may have gaps between its marks, so its centre is a mean and needn't be a level. Weight in a distant band can pull a mark far out, and the centre too.", "Densities of states are of both spins, and are converged to about 5%, except beside narrow peaks and in dips. Those at the Fermi level are averaged over about 0.1 eV, so beside a steep edge they take in its tail.", "The rest of the states lies in shells that aren't named, such as most elements' outer s, or in no orbital, as between the atoms. Most metals' empty p shells aren't projected on, so their neighbours' counts and shares take in part of that weight.", "The d shell of Ce is wide enough to take in part of the neighbours' states, so its weight in the filled states and at the Fermi level can be too high.", "These states are calculated without spin–orbit coupling, which would split Ce 4f.", "The remaining notes are on the crystal's structure and ground state.", "r²SCAN leaves the 4f electron of trivalent Ce at the Fermi level, which can make an insulator a metal. A partly filled 4f shell has several states in r²SCAN, and a calculation can end in one that is up to 0.1 eV per atom above the lowest.", "r²SCAN can give a metal moments that are too large, or that the real one lacks, and can choose the wrong order."], "caution": "The crystal's structure or ground state is in some doubt; see the notes after the results.", "structure": {"cell": {"a": 7.769, "b": 6.946, "c": 5.766}, "sites": [["Ce", "4c", 0.0386, 0.25, 0.1556], ["Pd", "8d", 0.1751, 0.0509, 0.59], ["Ge", "4c", 0.3773, 0.25, 0.8429]], "relaxed_in": "r²SCAN", "starting_structure": "a calculated one from the Materials Project"}, "values": {"filled_shells": {"Ce 5d": {"electrons_per_atom": 2.0, "centre_eV": -2.8, "lower_mark_eV": -6.5, "upper_mark_eV": -0.5}, "Ce 4f": {"electrons_per_atom": 1.2, "centre_eV": -0.32, "lower_mark_eV": -2.3, "upper_mark_eV": -0.1}, "Pd 4d": {"electrons_per_atom": 9.2, "centre_eV": -3.46, "lower_mark_eV": -4.9, "upper_mark_eV": -2.1}, "Ge 4s": {"electrons_per_atom": 1.4, "centre_eV": -9.16, "lower_mark_eV": -10.0, "upper_mark_eV": -4.0}, "Ge 4p": {"electrons_per_atom": 2.9, "centre_eV": -3.21, "lower_mark_eV": -5.4, "upper_mark_eV": -0.7}}, "states_at_the_fermi_level_per_eV_per_atom": 0.64, "mean_states_per_eV_per_atom_in_ranges_from_the_fermi_level": {"−1.5 to 0 eV": 0.63, "−0.3 to 0 eV": 1.13, "0 to 0.3 eV": 0.52, "0 to 1.5 eV": 1.12}, "shares_at_the_fermi_level_percent": {"Ce 4f": 39, "Ce 5d": 20, "Ge 4p": 17, "Pd 4d": 15, "Ge 4s": 1, "the rest": 8}, "states_at_the_fermi_level_per_eV_per_atom_of_its_element": {"Ce 5d": 0.51, "Ce 4f": 0.99, "Pd 4d": 0.19, "Ge 4s": 0.019, "Ge 4p": 0.44}}, "ground_state": {"method": "r²SCAN", "program": "our DFT code", "energy_above_hull_meV_per_atom": 7, "magnetic_order": "ferromagnetic", "kind_of_order_is_decided_in_this_method": false}, "notes_on_the_results": {"notes": ["Within 1.5 eV of the Fermi level the density of states, per eV and atom and averaged over about 0.1 eV, is highest (3.20) at the upper end of that range. Within 1.5 eV of the Fermi level it is lowest (0.32) at −0.45 eV.", "The remaining notes are on the crystal's structure and ground state.", "The magnetic order is undecided, since the lowest states are too close to rank with confidence."]}, "run_times": {"this_property": ["Our DFT code, r²SCAN single point with density of states, with its SCF unconverged (32 atoms, 80 k-points, 576-point k-mesh for the density of states, spin-polarised): 14 min on 16 vCPUs (AMD EPYC).", "Our DFT code, r²SCAN single point with density of states (32 atoms, 80 k-points, 576-point k-mesh for the density of states, spin-polarised): 27 min on 32 vCPUs (AMD EPYC).", "Together these used 18 vCPU-hours."]}}